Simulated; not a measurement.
{"material": "amorphous Ga₄₂Si₃₀W₂₀In₈ oxide", "nominal_atomic_percent": {"Ga": 14.24, "In": 2.71, "O": 66.1, "Si": 10.17, "W": 6.78}, "how_its_cells_were_made": "The learned potential PET-MAD-S 1.6 cooled 6 melts of about 102 atoms (starting temperature 3400 to 4000 K) at 76 to 87 K/ps, with its pressure corrected to DFT's, to 45% of their starting temperature, and then to 300 K in a few ps. VASP, in r²SCAN+rVV10 without spin, then relaxed each glass's atoms and volume at 0 K. Springs kept the hot anions from pairing. So fast a quench leaves more disorder than a real glass has, and the composition may really crystallise or unmix.", "cells": 6, "density": {"method": "The volume that VASP's r²SCAN+rVV10 gave after the learned potential's quench.", "known_error": "It was 4% from the measured density (root mean square) in 45 oxide glasses and dense films.", "caution": "Some of these results are doubtful; see the notes after them.", "g_per_cm3": 4.51, "notes_on_the_results": {"caution": ["In cell 2, 7.4% of the volume lies over 2.2 Å from any atom, where another cell of this glass has 1%. Such holes can put the density, the conductivity and the dielectric constants far under a dense film's."]}}, "thermal_conductivity": {"method": "Calculated by the harmonic theory of Allen and Feldman, in r²SCAN+rVV10 without spin, by our plane-wave PAW DFT code. That relaxed each cell's atoms again at its volume, to 0.003 eV/Å, and found its force constants by perturbation theory, at 500 eV and Γ. They were interpolated to 4×4×4 wavevectors, with the long-ranged forces of the Born charges. A mode's diffusivity sums its couplings to the others by the heat flux, and we gave that sum's delta function a Gaussian's standard deviation of 1.1 to 1.2 meV, which is four spacings of the lower half of the modes. The modes have Bose–Einstein statistics, and the structure is frozen at every temperature. Anharmonicity, the long free paths of sound waves, any electrons' heat and a film's interfaces are left out.", "known_error": "It usually reads low, and it failed its check on films. For about 55 bulk oxide glasses at room temperature, it gave a median 0.8 of the measured value, and 0.65 to 1.1 for eight in ten. About a quarter of those were measured as diffusivities, which we multiplied by our own heat capacities. For 19 oxide and nitride films the median was 0.8 too, but that range was 0.5 to 1.6, and it predicted the changes between one laboratory's films no better than assuming none. In–Zn and In–Ga–Zn oxides read 0.45 to 0.75, and no oxide of Hf or Zr could be checked. Other temperatures are nearly unchecked, and the cold values can be much lower still, as Si₃N₄'s was at 100 K.", "numerical_tests": "In tests on three to fourteen oxide cells each, other k-points, a higher cutoff or HSE06 moved the value at 300 K by under 2%. Twice the atoms moved Al₂O₃'s by 2%, and SiO₂'s by −1 ± 8%. VASP's force constants, with our own sum, agreed within 3% in two cells.", "cautions": ["Some of these results are doubtful; see the notes after them."], "at_300_k_w_per_m_k": 0.548, "its_standard_error_over_the_cells": 0.03, "by_cell_at_300_k_w_per_m_k": {"1": 0.592, "2": 0.467, "3": 0.488, "4": 0.5, "5": 0.618, "6": 0.621}, "thermal_diffusivity_at_300_k_mm2_per_s": 0.273, "by_temperature_w_per_m_k": {"100 K": 0.328, "150 K": 0.419, "200 K": 0.477, "250 K": 0.518, "300 K": 0.548, "400 K": 0.589, "500 K": 0.614, "600 K": 0.63}, "notes_on_the_results": {"cautions": ["In cell 5, some interpolated modes away from Γ are imaginary, and are left out."]}}, "minimum_thermal_conductivity": {"method": "Cahill and Pohl's formula, for comparison, with the speeds of sound from Voigt's averages of VASP's r²SCAN+rVV10 elastic constants. For those a learned potential proposed how the ions follow a strain.", "known_error": "For about 75 oxides and nitrides, the value at 300 K was a median 1.0 times the measured one, and 0.7 to 1.6 for eight in ten. Such cells' Young's moduli average about a fifth under the measured ones, so the speeds are probably a tenth low.", "longitudinal_and_transverse_speeds_km_per_s": [4.2, 2.33], "at_300_k_w_per_m_k": 0.78, "at_high_temperature_w_per_m_k": 0.84}, "thermodynamics": {"method": "Our harmonic sums over the same r²SCAN+rVV10 modes of our DFT code, at constant volume.", "known_error": "They weren't checked against measurements. They leave out anharmonicity, expansion, the glass transition and the configurational entropy.", "heat_capacity_j_per_g_k": {"100 K": 0.191, "150 K": 0.278, "200 K": 0.346, "250 K": 0.4, "300 K": 0.443, "400 K": 0.504, "500 K": 0.542, "600 K": 0.567}, "vibrational_entropy_at_300_k_j_per_k_and_mole_of_atoms": 18.9, "zero_point_energy_mev_per_atom": 81.9}, "vibrations": {"method": "Our sums over the same harmonic r²SCAN+rVV10 modes and Allen–Feldman diffusivities of our DFT code, with the cells pooled. A participation ratio is 1 where all atoms share a mode's energy equally.", "known_error": "They weren't checked against measurements. In four cells of various glasses, VASP's wavenumbers agreed within about 5 cm⁻¹ (root mean square). So small a cell describes the lowest band poorly, and overstates a localised mode's participation ratio.", "columns": ["per cent of the modes", "their mean diffusivity in mm²/s", "per cent of the conductivity at 300 K", "their mean participation ratio at Γ", "per cent of the infrared intensity at Γ, by the Born charges of every cell"], "by_wavenumber_per_cm": {"0 to 100": [10.2, 0.522, 27.8, 0.26, 0.5], "100 to 200": [16.6, 0.364, 30.6, 0.38, 3.0], "200 to 300": [15.3, 0.274, 19.9, 0.38, 5.6], "300 to 400": [12.9, 0.18, 9.9, 0.32, 7.1], "400 to 500": [9.3, 0.116, 4.0, 0.22, 7.1], "500 to 600": [7.7, 0.095, 2.2, 0.15, 8.5], "600 to 700": [5.9, 0.101, 1.5, 0.13, 10.1], "700 to 800": [5.0, 0.101, 1.0, 0.11, 11.8], "800 to 900": [5.1, 0.191, 1.5, 0.12, 18.5], "900 to 1000": [5.1, 0.141, 0.8, 0.12, 11.5], "1000 to 1100": [5.0, 0.118, 0.5, 0.09, 10.7], "1100 to 1200": [1.8, 0.126, 0.2, 0.06, 5.1], "1200 to 1300": [0.1, 0.053, 0.0, 0.02, 0.4]}}, "dielectric_response": {"method": "Perturbation theory in r²SCAN+rVV10 by our DFT code, on a shifted 2×2×2 mesh, with the ions' part from the harmonic modes at Γ. One soft mode can dominate that part in a cell, so these are medians over every cell.", "known_error": "These weren't themselves checked against measurements. In 356 oxide cells both constants were a median 2% above those of a method in VASP, whose static constant erred by about 25% against measured oxides. That one was 1.6 to 1.8 times too high for five of nine films with much La or Zr, and only 0.4 to 0.6 of the four highest measured constants, those of Nb₂O₅, SrTa₂O₆, LaLuO₃ and a bismuth borate.", "electronic_dielectric_constant": 2.99, "static_dielectric_constant": 7.76, "mean_born_charges_e": {"Ga": 3.0, "In": 3.28, "O": -1.76, "Si": 3.34, "W": 4.63}}, "run_times": ["r²SCAN+rVV10 relaxation, perturbation theory with a field and Allen–Feldman sums in our DFT code, 6 runs (99 to 103 atoms): 444 to 741 s each on 16 vCPUs (AMD EPYC)."]}